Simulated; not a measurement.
{"formula": "HfZrPdAu", "space_group": "P4mm", "property": "optical response and colour of a metal", "method": {"name": "r²SCAN", "program": "dft", "known_error": "In our tests on 21 metals, its reflectance near 633 nm missed the measured one by 4 percentage points in the median, but by 19 to 28 in copper, TiN and AuAl₂, and in an earlier test by 38 in VN."}, "notes": ["The spectrum is that of independent particles, without local fields or spin–orbit coupling. The free electrons' damping isn't calculated, but taken as 0.1 eV. The transitions between bands are smeared by 0.1 eV, and their lifetimes, which would smooth peaks and dips, are left out.", "A reflectance is a flat surface's at normal incidence, and the colour is that of its mirror reflection in daylight. They and ε are means over polarisations. The film is free-standing and has that mean ε, and the sunlight is AM1.5G. The sphere is far smaller than the wavelength, and a value for a range is a mean over photon energy. The dip is the lowest clear local minimum from 390 to 750 nm, and its place is only rough.", "r²SCAN puts the filled d bands of Au too high, so any transitions from them begin too low, in a true metal by some tenths of an eV.", "The lowest plasmon is taken as the first energy at which ε₁ rises through zero with an ε₂ under 2, or under 5 if that zero is sharp. The strongest peak of energy loss can lie far higher. Over 8 eV ε₁ often grazes zero, so the plasmon can be many eV wide, and another zero could have counted. Its energy hasn't been tested against measurement."], "structure": {"cell": {"a": 3.446, "c": 6.398}, "sites": [["Hf", "1a", 0, 0, 0], ["Zr", "1b", 0.5, 0.5, 0.3063], ["Pd", "1b", 0.5, 0.5, 0.7898], ["Au", "1a", 0, 0, 0.5396]], "relaxed_in": "r²SCAN", "starting_structure": "a calculated one from the Alexandria database"}, "values": {"unscreened_plasma_energy_of_free_electrons_eV": 4.19, "least_unscreened_plasma_energy_over_polarisations_eV": 4.02, "polarisation_of_plasmon_and_onset": "none, as they are those of the mean ε", "lowest_plasmon_eV": 12.9, "interband_onset_eV": null, "reflectance_percent": {"450 nm": 51, "550 nm": 49, "633 nm": 44, "650 nm": 45}, "permittivity_at_633_nm": {"ε1": 3.7, "ε2": 14}, "dip_in_reflectance": {"wavelength_nm": 620, "reflectance_percent": 44}, "interband_ε2": {"0.5 eV": 19, "0.75 eV": 39, "1 eV": 41, "1.25 eV": 30, "1.5 eV": 26, "2 eV": 14, "3 eV": 17, "5 eV": 10}, "colour_CIELAB": {"L*": 74, "a*": -2, "b*": -4, "C*": 4}, "sunlight_absorbed_by_an_opaque_piece_percent": 45, "daylight_through_a_10_nm_film_percent": 25, "width_of_hyperbolic_range_eV": 0.0, "absorption_of_a_small_sphere_in_water_um2_per_um3": {"400 to 700 nm": 13, "700 to 1350 nm": 5.6}, "mean_interband_ε2_from_800_to_2500_nm": 33}, "ground_state": {"method": "r²SCAN", "program": "dft", "energy_above_hull_meV_per_atom": 12, "magnetic_order": "none"}, "notes_on_the_results": {"notes": ["The free electrons' plasma energy is 4.19 eV (4.3 across c and 4.0 along c). The mean ε₁ first rises through zero at 0.59 eV, but with an ε₂ of 35 that is too damped to count as a plasmon. The lowest zero that is sharp, or has little loss, is the plasmon at 12.90 eV.", "Up to 8 eV, the mean ε₂ of the transitions between bands has local peaks of 44 at 0.9 eV and 20 at 2.8 eV. It is already over 1 at 0.3 eV, the lowest energy that is looked at, so no onset is given. A clear window, in which it stays under 1 just above the plasmon, is looked for only where the plasmon lies under 5 eV.", "At 633 nm, depending on the polarisation, it reflects 46% across c and 40% along c, a contrast of 6 points.", "Between 0.5 and 5 eV, a small sphere of it in water absorbs with its most prominent peak at 1.88 eV, where its cross-section for each volume is 12 μm² per μm³ and ε is 1.8 + 12i for the polarisation that absorbs most. By 5 eV that cross-section has risen further, to 46. The sphere's plasmon needs ε₁ near −3.5 and a small ε₂.", "From 3.09 eV to 4.68 eV, ε₁ is negative for one polarisation and positive for another, and that is the widest of several such stretches. But to count as hyperbolic it has to be larger in size than ε₂ in both, and no such range is 0.05 eV wide. Within that stretch it comes nearest at 4.32 eV, where ε is −3.0 + 8.6i across c and 5.4 + 11i along c."]}, "run_times": {"this_property": ["r²SCAN single point with independent-particle optics (4 atoms, 810 k-points, 405-point k-mesh for the optics, 77 bands, k·p interpolation between the k-points): 43 s on 4 vCPUs (AMD EPYC)."]}}